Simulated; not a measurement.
{"series": "on α-cristobalite SiO₂(101) with 4.9 single silanols per nm²: first a precursor of Zr binds at O–H and loses NMe₂ as HNMe₂; and in this step H₂ replaces the grafted group's NMe₂ with H, releasing HNMe₂", "what_changes": "the rest of the precursor", "about": "These values are gathered from the members' own records, and the series may have further members that aren't given here. A pair of members is compared in the methods that have both. The methods disagree on it if two put it in opposite orders, each by more than any stated margin, and it's otherwise too close to tell if one is within that margin. Signs are counted likewise. A percentage is null where the mean size is within the margin. Agreement between methods doesn't show that they're right.", "quantities": [{"quantity": "the barrier from the lowest earlier minimum on the surface to the saddle, in eV", "methods_and_checks": [{"for": ["Zr(NMe₂)₄"], "about": "Plane-wave PAW DFT on slabs in VASP 6.6.1, with no zero-point terms. A learned potential proposed the structures, r²SCAN+rVV10 converged them, and any other method is a single point on those. This sort of step missed our check against measurements. Against 4 measured apparent activation energies, of silanes with silica's OH and of water with Al–CH₃, with zero-point terms added, r²SCAN+rVV10 was off by 0.27 eV on average (31% of their mean size), and too low in 2. On the same structures the error was 0.26 eV (30%) in HSE06-D3(BJ), 0.28 eV (33%) in rev-vdW-DF2, 0.48 eV (56%) in RPBE. Of 5 differences over 0.3 eV between those cases, r²SCAN+rVV10 had the right sign in 3, and was off by 0.45 eV (55%) on average. One reference was measured in supercritical CO₂, and one is our slope through two measured rates. No barrier of a metal precursor, or on a nitride, was checked. As a rough test of energies, one molecule's ligand exchanges in r²SCAN+rVV10 released this share of a whole cycle's measured heat, which includes the film's condensation: 72% for Al₂O₃. These checks, and any counts of repeated searches, are from calculations in our DFT code, another code. On our DFT code's structures for 81 cases, VASP's barriers and energies differed from that code's by a mean 0.016 eV in r²SCAN+rVV10 (1.4% of their mean size), by 0.009 eV or less in HSE06-D3(BJ) and RPBE (under 1%), and by 0.031 eV in rev-vdW-DF2 (3%). In the 38 quickest of 64 cases that were repeated whole, r²SCAN+rVV10's values differed by a median 0.013 eV (1%). But three of those searches ended with another path or site, and had values up to fourfold, or 1.5 eV, apart. RPBE has no dispersion term, so can put a state that dispersion binds, as it does a large adsorbed molecule, far too high. The methods' agreement is therefore also counted without it."}, {"for": ["ZrCp(NMe₂)₃"], "about": "Plane-wave PAW DFT on slabs in VASP 6.6.1, with no zero-point terms. A learned potential proposed the structures, r²SCAN+rVV10 converged them, and any other method is a single point on those. This sort of step missed our check against measurements. Against 4 measured apparent activation energies, of silanes with silica's OH and of water with Al–CH₃, with zero-point terms added, r²SCAN+rVV10 was off by 0.27 eV on average (31% of their mean size), and too low in 2. On the same structures the error was 0.26 eV (30%) in HSE06-D3(BJ), 0.28 eV (33%) in rev-vdW-DF2, 0.48 eV (56%) in RPBE. Of 5 differences over 0.3 eV between those cases, r²SCAN+rVV10 had the right sign in 3, and was off by 0.45 eV (55%) on average. One reference was measured in supercritical CO₂, and one is our slope through two measured rates. No barrier of a metal precursor, or on a nitride, was checked. As a rough test of energies, one molecule's ligand exchanges in r²SCAN+rVV10 released this share of a whole cycle's measured heat, which includes the film's condensation: 72% for Al₂O₃. These checks, and any counts of repeated searches, are from calculations in our DFT code, another code. On our DFT code's structures for 81 cases, VASP's barriers and energies differed from that code's by a mean 0.016 eV in r²SCAN+rVV10 (1.4% of their mean size), by 0.009 eV or less in HSE06-D3(BJ) and RPBE (under 1%), and by 0.031 eV in rev-vdW-DF2 (3%). In the 38 quickest of 64 cases that were repeated whole, r²SCAN+rVV10's values differed by a median 0.013 eV (1%). But three of those searches ended with another path or site, and had values up to fourfold, or 1.5 eV, apart. RPBE has no dispersion term, so can put a state that dispersion binds, as it does a large adsorbed molecule, far too high. The methods' agreement is therefore also counted without it. A value “on a cluster” is a hybrid's on the slab, corrected to the named method on a cluster that is cut from it, and so isn't independent of that hybrid's."}], "members": [{"member": "Zr(NMe₂)₄", "note": "Its own record lists a doubt. It counts from a metastable form of the surface, which other members may not.", "r²SCAN+rVV10": 0.84, "HSE06-D3(BJ)": 0.91, "rev-vdW-DF2": 0.94, "RPBE": 1.11}, {"member": "ZrCp(NMe₂)₃", "note": "Its own record lists a doubt.", "r²SCAN+rVV10": 0.99, "HSE06-D3(BJ)": 1.01, "rev-vdW-DF2": 1.03, "RPBE": 1.26, "ωB97M-V on a cluster": 1.13}], "agreement": {"margin": 0.03, "all methods but RPBE and ωB97M-V on a cluster": {"on_each_member's_sign": {"agree": 2, "disagree": 0}, "on_each_pair's_order": {"agree": 1, "disagree": 0}}, "all methods": {"on_each_member's_sign": {"agree": 2, "disagree": 0}, "on_each_pair's_order": {"agree": 1, "disagree": 0}}, "HSE06-D3(BJ) against r²SCAN+rVV10": {"on_each_member's_sign": {"agree": 2, "disagree": 0}, "on_each_pair's_order": {"agree": 1, "disagree": 0}, "mean_difference": 0.045, "mean_absolute_difference_as_percent_of_the_mean_size": 4.9, "mean_absolute_difference_in_changes_between_members_as_percent_of_their_mean_size": 33.3}, "rev-vdW-DF2 against r²SCAN+rVV10": {"on_each_member's_sign": {"agree": 2, "disagree": 0}, "on_each_pair's_order": {"agree": 1, "disagree": 0}, "mean_difference": 0.07, "mean_absolute_difference_as_percent_of_the_mean_size": 7.7, "mean_absolute_difference_in_changes_between_members_as_percent_of_their_mean_size": 40.0}, "RPBE against r²SCAN+rVV10": {"on_each_member's_sign": {"agree": 2, "disagree": 0}, "on_each_pair's_order": {"agree": 1, "disagree": 0}, "mean_difference": 0.27, "mean_absolute_difference_as_percent_of_the_mean_size": 29.5, "mean_absolute_difference_in_changes_between_members_as_percent_of_their_mean_size": 0.0}}}, {"quantity": "the largest rise on the whole way from the reactants to the products, any desorption included, in eV", "methods_and_checks": [{"for": ["Zr(NMe₂)₄"], "about": "Plane-wave PAW DFT on slabs in VASP 6.6.1, with no zero-point terms. A learned potential proposed the structures, r²SCAN+rVV10 converged them, and any other method is a single point on those. This sort of step missed our check against measurements. Against 4 measured apparent activation energies, of silanes with silica's OH and of water with Al–CH₃, with zero-point terms added, r²SCAN+rVV10 was off by 0.27 eV on average (31% of their mean size), and too low in 2. On the same structures the error was 0.26 eV (30%) in HSE06-D3(BJ), 0.28 eV (33%) in rev-vdW-DF2, 0.48 eV (56%) in RPBE. Of 5 differences over 0.3 eV between those cases, r²SCAN+rVV10 had the right sign in 3, and was off by 0.45 eV (55%) on average. One reference was measured in supercritical CO₂, and one is our slope through two measured rates. No barrier of a metal precursor, or on a nitride, was checked. As a rough test of energies, one molecule's ligand exchanges in r²SCAN+rVV10 released this share of a whole cycle's measured heat, which includes the film's condensation: 72% for Al₂O₃. These checks, and any counts of repeated searches, are from calculations in our DFT code, another code. On our DFT code's structures for 81 cases, VASP's barriers and energies differed from that code's by a mean 0.016 eV in r²SCAN+rVV10 (1.4% of their mean size), by 0.009 eV or less in HSE06-D3(BJ) and RPBE (under 1%), and by 0.031 eV in rev-vdW-DF2 (3%). In the 38 quickest of 64 cases that were repeated whole, r²SCAN+rVV10's values differed by a median 0.013 eV (1%). But three of those searches ended with another path or site, and had values up to fourfold, or 1.5 eV, apart. RPBE has no dispersion term, so can put a state that dispersion binds, as it does a large adsorbed molecule, far too high. The methods' agreement is therefore also counted without it."}, {"for": ["ZrCp(NMe₂)₃"], "about": "Plane-wave PAW DFT on slabs in VASP 6.6.1, with no zero-point terms. A learned potential proposed the structures, r²SCAN+rVV10 converged them, and any other method is a single point on those. This sort of step missed our check against measurements. Against 4 measured apparent activation energies, of silanes with silica's OH and of water with Al–CH₃, with zero-point terms added, r²SCAN+rVV10 was off by 0.27 eV on average (31% of their mean size), and too low in 2. On the same structures the error was 0.26 eV (30%) in HSE06-D3(BJ), 0.28 eV (33%) in rev-vdW-DF2, 0.48 eV (56%) in RPBE. Of 5 differences over 0.3 eV between those cases, r²SCAN+rVV10 had the right sign in 3, and was off by 0.45 eV (55%) on average. One reference was measured in supercritical CO₂, and one is our slope through two measured rates. No barrier of a metal precursor, or on a nitride, was checked. As a rough test of energies, one molecule's ligand exchanges in r²SCAN+rVV10 released this share of a whole cycle's measured heat, which includes the film's condensation: 72% for Al₂O₃. These checks, and any counts of repeated searches, are from calculations in our DFT code, another code. On our DFT code's structures for 81 cases, VASP's barriers and energies differed from that code's by a mean 0.016 eV in r²SCAN+rVV10 (1.4% of their mean size), by 0.009 eV or less in HSE06-D3(BJ) and RPBE (under 1%), and by 0.031 eV in rev-vdW-DF2 (3%). In the 38 quickest of 64 cases that were repeated whole, r²SCAN+rVV10's values differed by a median 0.013 eV (1%). But three of those searches ended with another path or site, and had values up to fourfold, or 1.5 eV, apart. RPBE has no dispersion term, so can put a state that dispersion binds, as it does a large adsorbed molecule, far too high. The methods' agreement is therefore also counted without it. A value “on a cluster” is a hybrid's on the slab, corrected to the named method on a cluster that is cut from it, and so isn't independent of that hybrid's."}], "members": [{"member": "Zr(NMe₂)₄", "note": "Its own record lists a doubt. It counts from a metastable form of the surface, which other members may not.", "r²SCAN+rVV10": 1.36, "HSE06-D3(BJ)": 1.23, "rev-vdW-DF2": 1.37, "RPBE": 1.15}, {"member": "ZrCp(NMe₂)₃", "note": "Its own record lists a doubt.", "r²SCAN+rVV10": 0.99, "HSE06-D3(BJ)": 1.01, "rev-vdW-DF2": 1.03, "RPBE": 1.36, "ωB97M-V on a cluster": 1.13}], "agreement": {"margin": 0.03, "all methods but RPBE and ωB97M-V on a cluster": {"on_each_member's_sign": {"agree": 2, "disagree": 0}, "on_each_pair's_order": {"agree": 1, "disagree": 0}}, "all methods": {"on_each_member's_sign": {"agree": 2, "disagree": 0}, "on_each_pair's_order": {"agree": 0, "disagree": 1}}, "HSE06-D3(BJ) against r²SCAN+rVV10": {"on_each_member's_sign": {"agree": 2, "disagree": 0}, "on_each_pair's_order": {"agree": 1, "disagree": 0}, "mean_difference": -0.055, "mean_absolute_difference_as_percent_of_the_mean_size": 6.4, "mean_absolute_difference_in_changes_between_members_as_percent_of_their_mean_size": 40.5}, "rev-vdW-DF2 against r²SCAN+rVV10": {"on_each_member's_sign": {"agree": 2, "disagree": 0}, "on_each_pair's_order": {"agree": 1, "disagree": 0}, "mean_difference": 0.025, "mean_absolute_difference_as_percent_of_the_mean_size": 2.1, "mean_absolute_difference_in_changes_between_members_as_percent_of_their_mean_size": 8.1}, "RPBE against r²SCAN+rVV10": {"on_each_member's_sign": {"agree": 2, "disagree": 0}, "on_each_pair's_order": {"agree": 0, "disagree": 1}, "mean_difference": 0.08, "mean_absolute_difference_as_percent_of_the_mean_size": 24.7, "mean_absolute_difference_in_changes_between_members_as_percent_of_their_mean_size": 156.8}}}, {"quantity": "the saddle's energy from the gas, in eV", "methods_and_checks": [{"for": ["Zr(NMe₂)₄"], "about": "Plane-wave PAW DFT on slabs in VASP 6.6.1, with no zero-point terms. A learned potential proposed the structures, r²SCAN+rVV10 converged them, and any other method is a single point on those. This sort of step missed our check against measurements. Against 4 measured apparent activation energies, of silanes with silica's OH and of water with Al–CH₃, with zero-point terms added, r²SCAN+rVV10 was off by 0.27 eV on average (31% of their mean size), and too low in 2. On the same structures the error was 0.26 eV (30%) in HSE06-D3(BJ), 0.28 eV (33%) in rev-vdW-DF2, 0.48 eV (56%) in RPBE. Of 5 differences over 0.3 eV between those cases, r²SCAN+rVV10 had the right sign in 3, and was off by 0.45 eV (55%) on average. One reference was measured in supercritical CO₂, and one is our slope through two measured rates. No barrier of a metal precursor, or on a nitride, was checked. As a rough test of energies, one molecule's ligand exchanges in r²SCAN+rVV10 released this share of a whole cycle's measured heat, which includes the film's condensation: 72% for Al₂O₃. These checks, and any counts of repeated searches, are from calculations in our DFT code, another code. On our DFT code's structures for 81 cases, VASP's barriers and energies differed from that code's by a mean 0.016 eV in r²SCAN+rVV10 (1.4% of their mean size), by 0.009 eV or less in HSE06-D3(BJ) and RPBE (under 1%), and by 0.031 eV in rev-vdW-DF2 (3%). In the 38 quickest of 64 cases that were repeated whole, r²SCAN+rVV10's values differed by a median 0.013 eV (1%). But three of those searches ended with another path or site, and had values up to fourfold, or 1.5 eV, apart. RPBE has no dispersion term, so can put a state that dispersion binds, as it does a large adsorbed molecule, far too high. The methods' agreement is therefore also counted without it."}, {"for": ["ZrCp(NMe₂)₃"], "about": "Plane-wave PAW DFT on slabs in VASP 6.6.1, with no zero-point terms. A learned potential proposed the structures, r²SCAN+rVV10 converged them, and any other method is a single point on those. This sort of step missed our check against measurements. Against 4 measured apparent activation energies, of silanes with silica's OH and of water with Al–CH₃, with zero-point terms added, r²SCAN+rVV10 was off by 0.27 eV on average (31% of their mean size), and too low in 2. On the same structures the error was 0.26 eV (30%) in HSE06-D3(BJ), 0.28 eV (33%) in rev-vdW-DF2, 0.48 eV (56%) in RPBE. Of 5 differences over 0.3 eV between those cases, r²SCAN+rVV10 had the right sign in 3, and was off by 0.45 eV (55%) on average. One reference was measured in supercritical CO₂, and one is our slope through two measured rates. No barrier of a metal precursor, or on a nitride, was checked. As a rough test of energies, one molecule's ligand exchanges in r²SCAN+rVV10 released this share of a whole cycle's measured heat, which includes the film's condensation: 72% for Al₂O₃. These checks, and any counts of repeated searches, are from calculations in our DFT code, another code. On our DFT code's structures for 81 cases, VASP's barriers and energies differed from that code's by a mean 0.016 eV in r²SCAN+rVV10 (1.4% of their mean size), by 0.009 eV or less in HSE06-D3(BJ) and RPBE (under 1%), and by 0.031 eV in rev-vdW-DF2 (3%). In the 38 quickest of 64 cases that were repeated whole, r²SCAN+rVV10's values differed by a median 0.013 eV (1%). But three of those searches ended with another path or site, and had values up to fourfold, or 1.5 eV, apart. RPBE has no dispersion term, so can put a state that dispersion binds, as it does a large adsorbed molecule, far too high. The methods' agreement is therefore also counted without it. A value “on a cluster” is a hybrid's on the slab, corrected to the named method on a cluster that is cut from it, and so isn't independent of that hybrid's."}], "members": [{"member": "Zr(NMe₂)₄", "note": "Its own record lists a doubt. It counts from a metastable form of the surface, which other members may not.", "r²SCAN+rVV10": 0.75, "HSE06-D3(BJ)": 0.8, "rev-vdW-DF2": 0.83, "RPBE": 1.15}, {"member": "ZrCp(NMe₂)₃", "note": "Its own record lists a doubt.", "r²SCAN+rVV10": 0.9, "HSE06-D3(BJ)": 0.91, "rev-vdW-DF2": 0.93, "RPBE": 1.36, "ωB97M-V on a cluster": 1.03}], "agreement": {"margin": 0.03, "all methods but RPBE and ωB97M-V on a cluster": {"on_each_member's_sign": {"agree": 2, "disagree": 0}, "on_each_pair's_order": {"agree": 1, "disagree": 0}}, "all methods": {"on_each_member's_sign": {"agree": 2, "disagree": 0}, "on_each_pair's_order": {"agree": 1, "disagree": 0}}, "HSE06-D3(BJ) against r²SCAN+rVV10": {"on_each_member's_sign": {"agree": 2, "disagree": 0}, "on_each_pair's_order": {"agree": 1, "disagree": 0}, "mean_difference": 0.03, "mean_absolute_difference_as_percent_of_the_mean_size": 3.6, "mean_absolute_difference_in_changes_between_members_as_percent_of_their_mean_size": 26.7}, "rev-vdW-DF2 against r²SCAN+rVV10": {"on_each_member's_sign": {"agree": 2, "disagree": 0}, "on_each_pair's_order": {"agree": 1, "disagree": 0}, "mean_difference": 0.055, "mean_absolute_difference_as_percent_of_the_mean_size": 6.7, "mean_absolute_difference_in_changes_between_members_as_percent_of_their_mean_size": 33.3}, "RPBE against r²SCAN+rVV10": {"on_each_member's_sign": {"agree": 2, "disagree": 0}, "on_each_pair's_order": {"agree": 1, "disagree": 0}, "mean_difference": 0.43, "mean_absolute_difference_as_percent_of_the_mean_size": 52.1, "mean_absolute_difference_in_changes_between_members_as_percent_of_their_mean_size": 40.0}}}, {"quantity": "the adsorption energy, in eV", "methods_and_checks": [{"for": ["Zr(NMe₂)₄"], "about": "Plane-wave PAW DFT on slabs in VASP 6.6.1, with no zero-point terms. A learned potential proposed the structures, r²SCAN+rVV10 converged them, and any other method is a single point on those. This sort of step missed our check against measurements. Against 4 measured apparent activation energies, of silanes with silica's OH and of water with Al–CH₃, with zero-point terms added, r²SCAN+rVV10 was off by 0.27 eV on average (31% of their mean size), and too low in 2. On the same structures the error was 0.26 eV (30%) in HSE06-D3(BJ), 0.28 eV (33%) in rev-vdW-DF2, 0.48 eV (56%) in RPBE. Of 5 differences over 0.3 eV between those cases, r²SCAN+rVV10 had the right sign in 3, and was off by 0.45 eV (55%) on average. One reference was measured in supercritical CO₂, and one is our slope through two measured rates. No barrier of a metal precursor, or on a nitride, was checked. As a rough test of energies, one molecule's ligand exchanges in r²SCAN+rVV10 released this share of a whole cycle's measured heat, which includes the film's condensation: 72% for Al₂O₃. These checks, and any counts of repeated searches, are from calculations in our DFT code, another code. On our DFT code's structures for 81 cases, VASP's barriers and energies differed from that code's by a mean 0.016 eV in r²SCAN+rVV10 (1.4% of their mean size), by 0.009 eV or less in HSE06-D3(BJ) and RPBE (under 1%), and by 0.031 eV in rev-vdW-DF2 (3%). In the 38 quickest of 64 cases that were repeated whole, r²SCAN+rVV10's values differed by a median 0.013 eV (1%). But three of those searches ended with another path or site, and had values up to fourfold, or 1.5 eV, apart. RPBE has no dispersion term, so can put a state that dispersion binds, as it does a large adsorbed molecule, far too high. The methods' agreement is therefore also counted without it."}, {"for": ["ZrCp(NMe₂)₃"], "about": "Plane-wave PAW DFT on slabs in VASP 6.6.1, with no zero-point terms. A learned potential proposed the structures, r²SCAN+rVV10 converged them, and any other method is a single point on those. This sort of step missed our check against measurements. Against 4 measured apparent activation energies, of silanes with silica's OH and of water with Al–CH₃, with zero-point terms added, r²SCAN+rVV10 was off by 0.27 eV on average (31% of their mean size), and too low in 2. On the same structures the error was 0.26 eV (30%) in HSE06-D3(BJ), 0.28 eV (33%) in rev-vdW-DF2, 0.48 eV (56%) in RPBE. Of 5 differences over 0.3 eV between those cases, r²SCAN+rVV10 had the right sign in 3, and was off by 0.45 eV (55%) on average. One reference was measured in supercritical CO₂, and one is our slope through two measured rates. No barrier of a metal precursor, or on a nitride, was checked. As a rough test of energies, one molecule's ligand exchanges in r²SCAN+rVV10 released this share of a whole cycle's measured heat, which includes the film's condensation: 72% for Al₂O₃. These checks, and any counts of repeated searches, are from calculations in our DFT code, another code. On our DFT code's structures for 81 cases, VASP's barriers and energies differed from that code's by a mean 0.016 eV in r²SCAN+rVV10 (1.4% of their mean size), by 0.009 eV or less in HSE06-D3(BJ) and RPBE (under 1%), and by 0.031 eV in rev-vdW-DF2 (3%). In the 38 quickest of 64 cases that were repeated whole, r²SCAN+rVV10's values differed by a median 0.013 eV (1%). But three of those searches ended with another path or site, and had values up to fourfold, or 1.5 eV, apart. RPBE has no dispersion term, so can put a state that dispersion binds, as it does a large adsorbed molecule, far too high. The methods' agreement is therefore also counted without it. A value “on a cluster” is a hybrid's on the slab, corrected to the named method on a cluster that is cut from it, and so isn't independent of that hybrid's."}], "members": [{"member": "Zr(NMe₂)₄", "note": "Its own record lists a doubt. It counts from a metastable form of the surface, which other members may not.", "r²SCAN+rVV10": -0.1, "HSE06-D3(BJ)": -0.11, "rev-vdW-DF2": -0.11, "RPBE": 0.04}, {"member": "ZrCp(NMe₂)₃", "note": "Its own record lists a doubt.", "r²SCAN+rVV10": -0.1, "HSE06-D3(BJ)": -0.1, "rev-vdW-DF2": -0.09, "RPBE": 0.1, "ωB97M-V on a cluster": -0.1}], "agreement": {"margin": 0.03, "all methods but RPBE and ωB97M-V on a cluster": {"on_each_member's_sign": {"agree": 2, "disagree": 0}, "on_each_pair's_order": {"agree": 0, "disagree": 0, "too_close_to_tell": 1}}, "all methods": {"on_each_member's_sign": {"agree": 0, "disagree": 2}, "on_each_pair's_order": {"agree": 0, "disagree": 0, "too_close_to_tell": 1}}, "HSE06-D3(BJ) against r²SCAN+rVV10": {"on_each_member's_sign": {"agree": 2, "disagree": 0}, "on_each_pair's_order": {"agree": 0, "disagree": 0, "too_close_to_tell": 1}, "mean_difference": -0.005, "mean_absolute_difference_as_percent_of_the_mean_size": 5.0, "mean_absolute_difference_in_changes_between_members_as_percent_of_their_mean_size": null}, "rev-vdW-DF2 against r²SCAN+rVV10": {"on_each_member's_sign": {"agree": 2, "disagree": 0}, "on_each_pair's_order": {"agree": 0, "disagree": 0, "too_close_to_tell": 1}, "mean_difference": 0.0, "mean_absolute_difference_as_percent_of_the_mean_size": 10.0, "mean_absolute_difference_in_changes_between_members_as_percent_of_their_mean_size": null}, "RPBE against r²SCAN+rVV10": {"on_each_member's_sign": {"agree": 0, "disagree": 2}, "on_each_pair's_order": {"agree": 0, "disagree": 0, "too_close_to_tell": 1}, "mean_difference": 0.17, "mean_absolute_difference_as_percent_of_the_mean_size": 170.0, "mean_absolute_difference_in_changes_between_members_as_percent_of_their_mean_size": null}}}, {"quantity": "the reaction energy, in eV", "methods_and_checks": [{"for": ["Zr(NMe₂)₄"], "about": "Plane-wave PAW DFT on slabs in VASP 6.6.1, with no zero-point terms. A learned potential proposed the structures, r²SCAN+rVV10 converged them, and any other method is a single point on those. This sort of step missed our check against measurements. Against 4 measured apparent activation energies, of silanes with silica's OH and of water with Al–CH₃, with zero-point terms added, r²SCAN+rVV10 was off by 0.27 eV on average (31% of their mean size), and too low in 2. On the same structures the error was 0.26 eV (30%) in HSE06-D3(BJ), 0.28 eV (33%) in rev-vdW-DF2, 0.48 eV (56%) in RPBE. Of 5 differences over 0.3 eV between those cases, r²SCAN+rVV10 had the right sign in 3, and was off by 0.45 eV (55%) on average. One reference was measured in supercritical CO₂, and one is our slope through two measured rates. No barrier of a metal precursor, or on a nitride, was checked. As a rough test of energies, one molecule's ligand exchanges in r²SCAN+rVV10 released this share of a whole cycle's measured heat, which includes the film's condensation: 72% for Al₂O₃. These checks, and any counts of repeated searches, are from calculations in our DFT code, another code. On our DFT code's structures for 81 cases, VASP's barriers and energies differed from that code's by a mean 0.016 eV in r²SCAN+rVV10 (1.4% of their mean size), by 0.009 eV or less in HSE06-D3(BJ) and RPBE (under 1%), and by 0.031 eV in rev-vdW-DF2 (3%). In the 38 quickest of 64 cases that were repeated whole, r²SCAN+rVV10's values differed by a median 0.013 eV (1%). But three of those searches ended with another path or site, and had values up to fourfold, or 1.5 eV, apart. RPBE has no dispersion term, so can put a state that dispersion binds, as it does a large adsorbed molecule, far too high. The methods' agreement is therefore also counted without it."}, {"for": ["ZrCp(NMe₂)₃"], "about": "Plane-wave PAW DFT on slabs in VASP 6.6.1, with no zero-point terms. A learned potential proposed the structures, r²SCAN+rVV10 converged them, and any other method is a single point on those. This sort of step missed our check against measurements. Against 4 measured apparent activation energies, of silanes with silica's OH and of water with Al–CH₃, with zero-point terms added, r²SCAN+rVV10 was off by 0.27 eV on average (31% of their mean size), and too low in 2. On the same structures the error was 0.26 eV (30%) in HSE06-D3(BJ), 0.28 eV (33%) in rev-vdW-DF2, 0.48 eV (56%) in RPBE. Of 5 differences over 0.3 eV between those cases, r²SCAN+rVV10 had the right sign in 3, and was off by 0.45 eV (55%) on average. One reference was measured in supercritical CO₂, and one is our slope through two measured rates. No barrier of a metal precursor, or on a nitride, was checked. As a rough test of energies, one molecule's ligand exchanges in r²SCAN+rVV10 released this share of a whole cycle's measured heat, which includes the film's condensation: 72% for Al₂O₃. These checks, and any counts of repeated searches, are from calculations in our DFT code, another code. On our DFT code's structures for 81 cases, VASP's barriers and energies differed from that code's by a mean 0.016 eV in r²SCAN+rVV10 (1.4% of their mean size), by 0.009 eV or less in HSE06-D3(BJ) and RPBE (under 1%), and by 0.031 eV in rev-vdW-DF2 (3%). In the 38 quickest of 64 cases that were repeated whole, r²SCAN+rVV10's values differed by a median 0.013 eV (1%). But three of those searches ended with another path or site, and had values up to fourfold, or 1.5 eV, apart. RPBE has no dispersion term, so can put a state that dispersion binds, as it does a large adsorbed molecule, far too high. The methods' agreement is therefore also counted without it. A value “on a cluster” is a hybrid's on the slab, corrected to the named method on a cluster that is cut from it, and so isn't independent of that hybrid's."}], "members": [{"member": "Zr(NMe₂)₄", "note": "Its own record lists a doubt. It counts from a metastable form of the surface, which other members may not.", "r²SCAN+rVV10": 1.0, "HSE06-D3(BJ)": 0.89, "rev-vdW-DF2": 1.01, "RPBE": 0.33}, {"member": "ZrCp(NMe₂)₃", "note": "Its own record lists a doubt.", "r²SCAN+rVV10": 1.01, "HSE06-D3(BJ)": 0.83, "rev-vdW-DF2": 1.02, "RPBE": 0.35}], "agreement": {"margin": 0.03, "all methods but RPBE": {"on_each_member's_sign": {"agree": 2, "disagree": 0}, "on_each_pair's_order": {"agree": 0, "disagree": 0, "too_close_to_tell": 1}}, "all methods": {"on_each_member's_sign": {"agree": 2, "disagree": 0}, "on_each_pair's_order": {"agree": 0, "disagree": 0, "too_close_to_tell": 1}}, "HSE06-D3(BJ) against r²SCAN+rVV10": {"on_each_member's_sign": {"agree": 2, "disagree": 0}, "on_each_pair's_order": {"agree": 0, "disagree": 0, "too_close_to_tell": 1}, "mean_difference": -0.145, "mean_absolute_difference_as_percent_of_the_mean_size": 14.4, "mean_absolute_difference_in_changes_between_members_as_percent_of_their_mean_size": null}, "rev-vdW-DF2 against r²SCAN+rVV10": {"on_each_member's_sign": {"agree": 2, "disagree": 0}, "on_each_pair's_order": {"agree": 0, "disagree": 0, "too_close_to_tell": 1}, "mean_difference": 0.01, "mean_absolute_difference_as_percent_of_the_mean_size": 1.0, "mean_absolute_difference_in_changes_between_members_as_percent_of_their_mean_size": null}, "RPBE against r²SCAN+rVV10": {"on_each_member's_sign": {"agree": 2, "disagree": 0}, "on_each_pair's_order": {"agree": 0, "disagree": 0, "too_close_to_tell": 1}, "mean_difference": -0.665, "mean_absolute_difference_as_percent_of_the_mean_size": 66.2, "mean_absolute_difference_in_changes_between_members_as_percent_of_their_mean_size": null}}}]}